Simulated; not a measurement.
{"formula": "Ti4Mn2Si5", "space_group": "Ibam", "property": "Bader charges", "method": {"name": "r²SCAN, with Bader's analysis of the density", "program": "our DFT code", "known_error": "In our tests on over 100 crystals, our DFT code's and VASP's mean charges of an element differed by 0.01 e in the median, and by about 0.3 e at most, in perchlorates, where our DFT code's match a calculation with all the electrons."}, "notes": ["Sites are numbered by element in the order of the structure's list, and are given only where an element's atoms differ by 0.05 e or more.", "A Bader charge is not an oxidation state: in a salt it's usually smaller, and in an alloy it also counts how the atoms share the space.", "Our own script averages the atoms' charges, and gives any maximum of the density on a bond between two like atoms of a non-metal or metalloid to those atoms.", "Electrons between the atoms, as in an electride, count as an atom's unless the density has a maximum there.", "The remaining notes are on the crystal's structure and ground state.", "r²SCAN can give a metal moments that are too large, or that the real one lacks, and can choose the wrong order."], "structure": {"cell": {"a": 7.705, "b": 15.984, "c": 4.924}, "sites": [["Ti", "8j", 0.1089, 0.1408, 0], ["Ti", "8j", 0.245, 0.4358, 0], ["Mn", "8g", 0, 0.3084, 0.25], ["Si", "4a", 0, 0, 0.25], ["Si", "8j", 0.0838, 0.5682, 0], ["Si", "8j", 0.204, 0.7827, 0]], "relaxed_in": "r²SCAN", "starting_structure": "a calculated one from the Alexandria database"}, "values": {"mean_charges_e": {"Ti": 1.23, "Mn": 0.19, "Si": -1.06}, "charges_of_unlike_sites_e": {"Ti1": 1.27, "Ti2": 1.19, "Si1": -1.43, "Si2": -0.87, "Si3": -1.07}, "mean_basin_volumes_Å3": {"Ti": 10.3, "Mn": 11.6, "Si": 17.5}}, "ground_state": {"method": "r²SCAN", "program": "our DFT code", "energy_above_hull_meV_per_atom": 14, "magnetic_order": "antiferromagnetic"}, "run_times": {"this_property": ["Our DFT code, r²SCAN single point with Bader charges (44 atoms, 160 k-points, spin-polarised): 2.3 min on 16 vCPUs (AMD EPYC)."]}}